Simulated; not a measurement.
{"formula": "SnGeS3", "space_group": "P2_1/c", "property": "relaxed structure and ground state", "method": {"name": "BLYP", "program": "dft", "in_general": "The crystal is relaxed with density functional theory in a plane-wave PAW code, using BLYP, a GGA functional, with spin. DFT starts from a learned potential's guess (PET-MAD or PET-OMat) where that lies near the starting structure, and from the starting structure too where the guess goes far. A few collinear magnetic orders are tried wherever a moment survives, and the relaxation keeps the starting symmetry unless such an order lowers it. All this is at 0 K, for perfectly ordered crystals, without zero-point energy, spin–orbit coupling, a Hubbard U or long-range dispersion forces."}, "caution": "Some of these results are doubtful; see the notes after them.", "values": {"volume_Å3_per_atom": 52.03, "density_g_per_cm3": 1.84, "formation_energy_eV_per_atom": -0.403, "band_gap_eV": 1.81, "least_direct_gap_eV": 1.81, "magnetic_order": "none"}, "structure": {"cell": {"a": 13.015, "b": 11.404, "c": 7.107, "beta": 99.47}, "sites": [["Sn", "4e", 0.0752, 0.0491, 0.2637], ["Ge", "4e", 0.1733, 0.7258, 0.4412], ["S", "4e", 0.0287, 0.6624, 0.893], ["S", "4e", 0.1221, 0.5343, 0.4088], ["S", "4e", 0.7157, 0.2402, 0.7727]], "relaxed_in": "BLYP", "starting_structure": "a measured one from the Crystallography Open Database", "before_relaxation": {"space_group": "P2_1/c", "cell": {"a": 7.27, "b": 10.197, "c": 6.846, "beta": 105.34}, "sites": [["Sn", "4e", 0.1247, 0.0815, 0.2738], ["Ge", "4e", 0.3189, 0.7084, 0.4967], ["S", "4e", 0.0519, 0.6783, 0.9191], ["S", "4e", 0.2241, 0.5054, 0.4132], ["S", "4e", 0.4874, 0.2158, 0.6856]]}}, "measured": ["The calculation began from the structure of COD 9005509 (Sejkora et al., European Journal of Mineralogy, 2001, doi:10.1127/0935-1221/2001/0013-0791)."], "notes_on_the_results": {"notes": ["Relaxed SnGeS₃: space group P2_1/c, 20 atoms in the primitive cell, 52.03 Å³ per atom, 1.84 g/cm³", "Neighbours: Sn has 4 S (3 at 2.66 to 2.85 and 1 at 3.25 Å) [SnS₄, all to one side, with angles of 81 to 167°; 1 more S at 3.66 Å]. Ge has 4 S (1 at 2.25, 1 at 2.28 and 2 at 2.30 Å) [GeS₄ tetrahedron, angles 102 to 119°]. S1 has 1 Ge at 2.25 Å and 2 Sn at 2.69 and 3.25 Å. S2 has 1 Ge at 2.28 Å and 2 Sn at 2.66 and 2.85 Å. S3 has 2 Ge at 2.30 Å (103° apart). The shortest Ge–Ge distance is 3.60 Å and Sn–Ge 3.89 Å.", "The strongest bonds, judged by their lengths, form layers, and the shortest contact between those is S–S at 7.97 Å.", "DFT ends in this structure both from the starting structure and from a learned potential's guess.", "Formation energy: −0.403 eV per atom, from grey Sn (space group Fd-3m), Ge (space group Fd-3m) and orthorhombic S₈ (space group Fddd).", "Magnetism: no moments survive from a start with parallel spins.", "Band gap (BLYP): 1.81 eV, direct, at Γ. The valence bands are as high at the zone-boundary point k = (0.5, 0, 0), to within 0.01 eV. Here k is in the reciprocal axes of the conventional cell."], "on_the_method": {"caveats": ["Its layers, chains or molecules are all but unbound in this functional, so its volume probably depends on where the relaxation stopped."]}}, "run_times": {"this_calculation": ["BLYP single point, 2 runs (20 atoms, 20 k-points, spin-polarised): 19 to 22 s each on 4 vCPUs (AMD EPYC).", "BLYP relaxation, 6 runs (20 atoms): from 4 s (12 k-points, 2 steps) to 56 s (20 k-points, 30 steps) on 16 vCPUs (AMD EPYC), summing to 1.8 min.", "BLYP relaxation (20 atoms, 12 k-points, 14 steps): 36 s on 4 vCPUs (AMD EPYC).", "BLYP single point with band energies, 2 runs (20 atoms, 12 k-points): 7 s (bands at 20 k-points) and 17 s (bands at 57 k-points) on 16 vCPUs (AMD EPYC).", "Together these used 40 vCPU-minutes."]}}